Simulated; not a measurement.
{"formula": "Ba4ZrTi3O12", "space_group": "I4mm", "property": "refractive index and optical absorption", "method": {"name": "r²SCAN by independent particles, moved to HSE06's gap, without excitons, local fields, phonons or spin–orbit coupling", "program": "dft", "known_error": "In our tests on 54 crystals with direct gaps over 1.2 eV, it missed the refractive index measured below the gap by 3% on average, while Abbe numbers were about a quarter too high, and absorption near the edge was often only half the measured."}, "notes": ["The onsets share the error of HSE06's gap. In our tests on 25 oxides of early transition metals to which it gave 2 to 4 eV, HSE06 missed the measured gap, mostly an edge of absorption, by 0.4 eV on average, and was usually too wide.", "The remaining notes are on the crystal's structure and ground state.", "The gap in r²SCAN is typically 20 to 30% too narrow, by our tests."], "structure": {"cell": {"a": 8.073, "c": 8.209}, "sites": [["Ba", "8c", 0.2493, 0.2493, 0], ["Zr", "2a", 0, 0, 0.2525], ["Ti", "2a", 0, 0, 0.7505], ["Ti", "4b", 0, 0.5, 0.2376], ["O", "2a", 0, 0, -0.0004], ["O", "2a", 0, 0, 0.5147], ["O", "4b", 0, 0.5, 0.0163], ["O", "8d", 0.2496, 0, 0.7561], ["O", "8d", 0.2585, 0, 0.2594]], "relaxed_in": "r²SCAN", "starting_structure": "an ordered model of a disordered alloy, made by putting other elements into a structure from the Materials Project or the Crystallography Open Database and relaxing it with the learned potential PET-OMat"}, "values": {"refractive_index_at_long_wavelengths": 2.19, "electronic_permittivity": 4.79, "refractive_index_at_589_nm": 2.26, "refractive_index_at_589_nm_by_polarisation": {"across c": 2.27, "along c": 2.23}, "birefringence_at_long_wavelengths": 0.028, "birefringence_at_589_nm": 0.041, "abbe_number": 23, "onset_of_direct_absorption_at_1_per_μm_eV": 3.9, "onset_above_band_gap_eV": 0.36, "onset_of_direct_absorption_at_10_per_μm_eV": 4.32, "direct_absorption_at_589_nm_per_μm": 0, "efficiency_of_an_ideal_solar_cell_0.5_μm_thick_by_direct_absorption_percent": 0.1}, "ground_state": {"method": "r²SCAN", "program": "dft", "energy_above_hull_meV_per_atom": 7, "magnetic_order": "none"}, "notes_on_the_results": {"notes": ["Every transition is moved up by 1.08 eV, which makes the least direct gap 3.60 eV, as in HSE06. The band gap in HSE06 is 3.54 eV, and without phonons nothing is absorbed between the two.", "The transition across r²SCAN's least direct gap, at Γ, is forbidden or nearly so: its Kane energy 2|p|²/m is under 0.01 eV. The first transition at that point whose mean Kane energy is 1 eV or more lies 0.29 eV higher.", "Direct absorption that is under 1 per μm, but can still matter in a thick piece, begins at the least direct gap of 3.60 eV.", "Some polarisation reaches 1 per μm at 3.89 eV, and at 4.17 eV all of them do, a spread of 0.27 eV. By axis, it is first reached at 3.89 eV across c and 4.17 eV along c.", "Up to 11 eV, the mean ε₂, smoothed, has peaks of 5.6 at 5.4 eV, 4.8 at 7.0 eV and 4.7 at 9.9 eV."]}, "run_times": {"this_property": ["HSE06 single point (20 atoms, 32 k-points): 22 s on 16 vCPUs (AMD EPYC).", "r²SCAN single point with independent-particle optics, 2 runs (20 atoms, 4×4×4 k-mesh): 24 s (1 k-point for the optics, 72 empty bands) and 6.7 min (99 empty bands) on 4 vCPUs (AMD EPYC).", "Together these used 34 vCPU-minutes."]}}